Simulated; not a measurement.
{"formula": "Zr2PdSb3", "space_group": "P-4m2", "property": "relaxed structure and formation energy", "method": {"name": "r²SCAN", "program": "dft", "known_error": "On compounds other than oxides and halides in our tests, it missed measured formation enthalpies by 0.06 eV per atom and volumes by 1.6% on average. Its competing phases and elements may have used one too. Put on one zero, their energies agreed within 0.13 meV per atom in nine of ten, but about one magnetic run in fifty ended in another state."}, "notes": ["A learned potential took the relaxation's first steps, and DFT finished it. No distortion of lower symmetry was looked for, except any that an order of spins or orbitals brings, so the crystal may be unstable against one.", "The values with spin–orbit coupling rest on a further run, with no atom moved. All the others leave it out.", "The hull is built from a list of measured and predicted phases of these elements, in the same method. Most of those were relaxed by a learned potential and then loosely by DFT, which in a few left the potential's cell as it was.", "In our tests the cohesive energies of 22 transition metals missed by 0.4 eV per atom on average, and a compound carries its elements' errors in proportion.", "The states at the Fermi level are averaged over about 0.1 eV.", "A label such as Sb1 counts that element's sites, in the structure's order.", "Our list of phases has no other structure of this formula, so none was compared."], "values": {"formation_energy_eV_per_atom": -0.669, "energy_above_hull_meV_per_atom": 87, "cohesive_energy_eV_per_atom": 4.52, "band_gap_eV": 0.0, "states_at_fermi_level_per_eV_per_atom": 0.45, "unenhanced_sommerfeld_coefficient_mJ_per_K2_per_mol_of_atoms": 1.06, "density_g_per_cm3": 8.04, "volume_Å3_per_atom": 22.52, "magnetic_order": "none", "formation_energy_with_spin_orbit_eV_per_atom": -0.667, "band_gap_with_spin_orbit_eV": 0.0, "states_at_fermi_level_with_spin_orbit_per_eV_per_atom": 0.43, "dimensions_of_bonding": 3, "is_polar": false, "nearest_neighbours_Å": {"Pd–Sb": 2.79, "Zr–Sb": 2.97}, "neighbours": {"Zr": "7 Sb (4 at 2.97, 2 at 3.01 and 1 at 3.10 Å) and 2 Pd at 3.01 Å", "Pd": "4 Sb at 2.79 Å and 4 Zr at 3.01 Å", "Sb1": "4 Pd at 2.79 Å and 4 Zr at 3.01 Å", "Sb2": "5 Zr (4 at 2.97 and 1 at 3.10 Å) and 4 Sb at 3.48 Å"}, "shortest_distances_of_other_pairs_Å": {"Zr–Zr": 3.95, "Pd–Pd": 3.95}, "lowest_mixture_of_other_formulas": [{"formula": "Zr3Pd4Sb4", "space_group": "I-42m", "share_of_atoms": 0.458, "formation_energy_eV_per_atom": -0.832, "structure_is_from": "OQMD"}, {"formula": "Zr5Sb9", "space_group": "P4/n", "share_of_atoms": 0.438, "formation_energy_eV_per_atom": -0.663, "structure_is_by_analogy": true}, {"formula": "ZrSb", "space_group": "Cmcm", "share_of_atoms": 0.104, "formation_energy_eV_per_atom": -0.814, "structure_is_from": "the Materials Project"}], "energy_above_that_mixture_meV_per_atom": 87}, "structure": {"cell": {"a": 3.949, "c": 8.665}, "sites": [["Zr", "2g", 0, 0.5, 0.2622], ["Pd", "1a", 0, 0, 0], ["Sb", "1b", 0.5, 0.5, 0], ["Sb", "2g", 0, 0.5, 0.6196]], "relaxed_in": "r²SCAN", "before_relaxation": {"source": "a calculated one from the Materials Project", "space_group": "P-4m2", "cell": {"a": 3.961, "c": 8.739}, "sites": [["Zr", "2g", 0, 0.5, 0.2608], ["Pd", "1a", 0, 0, 0], ["Sb", "1b", 0.5, 0.5, 0], ["Sb", "2g", 0, 0.5, 0.6162]]}}, "notes_on_the_results": {"notes": ["The formation energy is relative to ω-Zr (lower in r²SCAN than its usual form), fcc Pd (ferromagnetic in r²SCAN, unlike the real metal; the moments lower it by about 10 meV per atom) and rhombohedral Sb.", "The relaxed crystal is itself among the listed phases, one from the Materials Project, and the Materials Project or the COD lists a sample in its space group.", "No lower state came from starting with parallel or opposed spins."]}, "run_times": {"relaxation_and_ground_state": ["r²SCAN single point, 10 runs: from 9 s (6 atoms, 256 k-points, light settings) to 42 s (12 atoms, 128 k-points, spin-polarised, light settings) on 4 vCPUs, summing to 3.6 min.", "r²SCAN single point (12 atoms, 128 k-points, spin-polarised, light settings): 17 s on 16 vCPUs (AMD EPYC).", "r²SCAN relaxation (6 atoms, 294 k-points, 5 steps): 16 s on 4 vCPUs (AMD EPYC).", "r²SCAN single point with band energies (6 atoms, 300 k-points, bands at 160 k-points): 23 s on 4 vCPUs (AMD EPYC).", "r²SCAN single point with density of states (6 atoms, 128 k-points, 1,024-point k-mesh for the density of states): 14 s on 4 vCPUs (AMD EPYC).", "r²SCAN+SOC single point with density of states (6 atoms, 128 k-points, 1,024-point k-mesh for the density of states): 18 s on 16 vCPUs (AMD EPYC).", "Together these used 27 vCPU-minutes."]}}